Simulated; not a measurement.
{"defect": "a vacancy of O", "passivant": "2 F", "place": "0.3 Å into the amorphous SiO₂ from interface 1, strained Si₀.₇₅Ge₀.₂₅(110) under SiO₂", "stack": "SiO₂ on strained Si₀.₇₅Ge₀.₂₅(110)", "series": ["the passivants of one O vacancy (at O161, a vacancy of O) in a stack of SiO₂ on strained Si₀.₇₅Ge₀.₂₅(110), by the passivant"], "model": "The clean cell has 231 atoms and is 10.9 × 11.5 Å in the plane. It repeats 19 Å of Si₀.₇₅Ge₀.₂₅ and 12 Å of amorphous SiO₂, with no vacuum. In the plane the Si₀.₇₅Ge₀.₂₅ has r²SCAN's lattice constant of Si (a = 5.444 Å). The alloy has its share of Ge in each plane, at random, but its atoms that bond to the film's anions are all Si, and so are those that bear H. Its band edges are those of a 16-atom cell, which in r²SCAN lay within 0.06 eV (about 10% of the gap) of the mean of six random 64-atom ones. The film is one small, fully bonded network of about 2.3 g/cm³, which stands in for the glass. The channel's atoms with one, two and three bonds to O number 10, 1 and 0 at interface 1, and 10, 0 and 0 at interface 2. The cell has the bonds of a model of SiO₂ on Si(110). That is one of 48 networks that were annealed by switching bonds under a model of springs, with six H atoms on chosen sorts of site. The learned potential PET-MAD relaxed the lowest, and r²SCAN chose among eight for a low energy, a clean gap, a small field in the channel and a usual density. The cell was aged until 47 anneals and pushes with PET-MAD proposed nothing that r²SCAN put 0.01 eV lower. r²SCAN then relaxed its atoms and its period. A real interface has many local structures, and this is only one.", "method": "Plane-wave PAW DFT in our DFT code, with waves that fade out about a cutoff of 510 eV and end at 561, the one k-point (¼, ¼, ¼) and 0.01 eV of Gaussian smearing. The meta-GGA r²SCAN and the screened hybrid HSE06 each relaxed all the atoms, at a fixed lattice. The learned potential PET-MAD, which knows no charge, relaxed 46 starts of the bare defect and 54 with the passivant, and proposed their forms. Rough neutral single points, and then the relaxed states' orbitals, suggested which charges could be stable with the Fermi level between about -1.6 and 2.5 eV on HSE06's scale below. No charge past ±4 was tried, nor past ±2 in a cell that differs from the clean one only by an O atom or an added H. r²SCAN relaxed the likeliest forms, and any that were built by rule, with the charge +2, +1, 0, −1 or −2 when bare and 0 with the passivant. In each charge that the bare defect or the passivated one held, it also relaxed any new form among the lowest two that another learned potential found from those forms and 32 or more distortions. For the bare and the passivated defect that search had two rounds, whose starts and forms are counted together, repeats included. The second had more and other distortions, and handed up to twice as many forms to r²SCAN. HSE06 relaxed the lowest of them, and further starts. Each charge's lowest state was then solved again with a free spin and a search for lower electronic states. A charge counts only if it stays at the defect, and its periodic images are removed by this study's own solution of Komsa and Pasquarello's model for layered dielectrics. The single points are only of the charges that HSE06 holds. So small a cell can't show a shallow level. A layer's band edges are calculated apart, in the same functional on a k-mesh, and lined up by the potential at its inner atoms. They are the bulk material's, and lack a thin layer's confinement, though a monolayer's are those of the lone sheet. A crystal's have r²SCAN's shift from spin–orbit coupling, which nothing else has, and a glass's lie in the tails of its bands. No energy has vibrations or temperature.", "known_errors": "Against 10 measured activation energies of H₂'s reaction with dangling bonds and of the H's loss, with zero-point terms, HSE06 was 0.35 eV off on average (16% of their size). That missed our marks, but beat predicting no change between like cases. The others' mean misses were: HISS 0.36 eV (17%), r²SCAN 0.39 eV (18%). At the Si and Ge of a channel, its barriers counted from H₂ in the gas were on average 0.33 eV too low (21%), and its energies to free an H atom 0.48 eV too high (18%). Some of the measured barriers count from H₂ dissolved in the oxide, which could move that first error by 0.1 eV (6%) either way. Those are all in Si, SiGe, SiC or SiO₂, and no other material's, passivant's or step's energy was checked. r²SCAN's anharmonic X–H stretches were on average 2.6% from 12 measured ones, some of them on free surfaces. That failed our check, as it did no better between like cases than predicting no change. Against 10 measured levels of dangling bonds at Si and SiC under SiO₂, HSE06 was 0.58 eV off on average (28% of the gap). That failed our check, as it did no better between like cases than predicting no change. On Si its +1/0 levels were on average 0.31 eV too low (28%), and its 0/−1 levels 0.13 eV too high (12%). On SiC those of a C adatom over a second-layer C, which may not be the measured centre, were 2.01 eV too high (62%). Against 46 measured levels of main-group defects in bulk crystals, placed in the middle of such stacks' channels, HSE06 gave a value for 43, and was 0.13 eV off on average (7% of the gap). That missed our marks, but beat predicting no change between like cases. Against 24 measured levels of transition metals placed likewise, HSE06 was 0.18 eV off on average (13% of the gap). That passed our check. Against 9 measured levels in insulators, which are less surely assigned, HSE06 gave a value for 7, and was 0.54 eV off on average (8% of the insulator's calculated gap), mostly too low. That missed our marks, but beat predicting no change between like cases. Against 36 measured valence offsets at insulators, HSE06 was 0.73 eV off on average (36% of their size), mostly too low. That missed our marks, but beat predicting no change between like cases. HSE06's isotropic hyperfine couplings were a median of 22% from 9 measured ones. That missed our marks, but beat predicting no change between like cases. A 4×4 k-mesh moved r²SCAN's formation energies of seven defects by up to 0.03 eV (about 1%) in a stack on Si that is 12 Å wide, and a Si vacancy's by 0.18 eV (about 5%) in one of 11 Å. The search for forms had one round unless the method says two, and it can miss a lower one, above all in a glass. After one round, a harder search put some charge over 0.1 eV lower in r²SCAN in 18 of 70 random defects, by 0.55 eV on average (19% of those formation energies) and up to 1.3. After two, a third round did so in 8 of 50 others, by 0.47 eV on average (23% of those formation energies) and up to 1.0. A state with fewer than two unpaired electrons had our DFT code's light search for lower electronic states, and its standard one lowered none of 180 such states. In 139 defects, VASP's r²SCAN levels on the same structures differed by 0.02 eV on average (0.8% of the first layer's HSE06 gap). In 73 cases drawn at random, a wider search from another seed found a passivated form over 0.1 eV lower in r²SCAN for 21, by up to 3.44 eV (74% of its binding energy). In 69 cases, VASP's r²SCAN binding energy on the same structures differed by 0.03 eV on average (0.5%).", "notes": ["The lone interstitial: In HSE06's charge −1 it brings the new bond Si138–F232.", "Bare: In HSE06 these atoms have left their sites in the clean stack, by up to 2.3 Å: in charge −1 and −2, O205. The energies and levels of such a charge include that rearrangement.", "Bare: The defect may have further levels in its own layer's wider gap, since a charge whose orbital lies in the bands of Si₀.₇₅Ge₀.₂₅ can't be kept on it here.", "Bare: At a level outside the gap of Si₀.₇₅Ge₀.₂₅, one of the two charges would in time give its carrier to those bands. It stays at the defect here, since this thin cell's gap is wider or its own atoms hold it.", "With the passivant: No other charge was run, as no form had an orbital at the defect that could take one in that range. This cell can't show a shallow level.", "With the passivant: The defect may have further levels in its own layer's wider gap, since a charge whose orbital lies in the bands of Si₀.₇₅Ge₀.₂₅ can't be kept on it here."], "conventions": "Edges, levels and orbitals count from each functional's own valence edge of Si₀.₇₅Ge₀.₂₅, where that layer comes nearest to the bare defect, though a lone interstitial inside that layer counts from the edge at its own place. A built-in field makes that edge vary with depth, which moves any energy that changes the charge. A binding energy is what it takes to remove the passivant, and a reaction energy is negative where passivation gives energy off. An energy at an edge or at mid-gap has the Fermi level there in Si₀.₇₅Ge₀.₂₅, and each defect in its lowest held charge. Atoms keep their numbers in the clean stack, added ones follow those, and z runs across the layers. Each near atom is at its periodic image nearest the defect, so a bond may cross the cell's edge. An IAO charge is an atom's charge in our DFT code's intrinsic atomic orbitals.", "band_edges_eV": {"HSE06": {"Si₀.₇₅Ge₀.₂₅": {"valence": 0.0, "conduction": 0.9}, "amorphous SiO₂": {"valence": -3.81, "conduction": 3.66}}, "HISS": {"Si₀.₇₅Ge₀.₂₅": {"valence": 0.0, "conduction": 1.16}, "amorphous SiO₂": {"valence": -4.31, "conduction": 4.23}}, "TASK": {"Si₀.₇₅Ge₀.₂₅": {"valence": 0.0, "conduction": 0.82}, "amorphous SiO₂": {"valence": -3.56, "conduction": 4.94}}, "r²SCAN": {"Si₀.₇₅Ge₀.₂₅": {"valence": 0.0, "conduction": 0.55}, "amorphous SiO₂": {"valence": -3.2, "conduction": 3.16}}, "G₀W₀ from HSE06, in the bulk crystal, on HSE06's scale, with no like correction to the defect's levels": {"known_error": "G₀W₀'s edges aren't shown to be better than the hybrids'. It has no vertex terms or vibrations, its gap of Si is 1.41 eV, or 26% over the 1.12 measured at room temperature, and a start from r²SCAN made seven crystals' gaps 6 to 15% narrower.", "Si₀.₇₅Ge₀.₂₅": {"valence": -0.55, "conduction": 0.61}}}, "binding_energy_eV": {"against 2 free F atoms": {"with both in charge 0": {"HSE06": 9.58, "HISS": 9.89, "r²SCAN": 10.1}, "at the valence edge": {"HSE06": 9.58, "HISS": 9.89, "r²SCAN": 10.1}, "at mid-gap": {"HSE06": 9.58, "HISS": 9.89, "r²SCAN": 10.1}, "at the conduction edge": {"HSE06": 9.58, "HISS": 9.89, "r²SCAN": 10.1}}, "against 2 separate atoms of interstitial F, as found at one place 5.9 Å into the amorphous SiO₂": {"at the valence edge, where HSE06 gives that the charge −1": {"HSE06": 4.51, "r²SCAN": 3.99}, "at mid-gap, where HSE06 gives that the charge −1": {"HSE06": 3.61, "r²SCAN": 3.44}, "at the conduction edge, where HSE06 gives that the charge −1": {"HSE06": 2.72, "r²SCAN": 2.89}}}, "reaction_energy_at_mid-gap_eV": {"exchanging atoms with F₂ molecules": {"HSE06": -8.02, "HISS": -8.6, "r²SCAN": -8.39}, "from 2 HF, giving off H₂": {"HSE06": -2.21, "HISS": -2.51, "r²SCAN": -2.75}}, "effect on the gap of Si₀.₇₅Ge₀.₂₅": {"bare, it is neutral across the gap; with the passivant, it is neutral across the gap": ["HSE06", "HISS", "r²SCAN"]}, "lowest_held_charges_as_the_Fermi_level_rises_through_that_gap": {"bare": {"HSE06": ["0"], "HISS": ["0"], "TASK": ["0"], "r²SCAN": ["0"]}, "passivated": {"HSE06": ["0"], "HISS": ["0"], "r²SCAN": ["0"]}}, "charge_transition_levels_eV": {"bare": {"0/−1, which are never the lowest together in HSE06": {"HSE06": 2.62, "HISS": 2.86, "TASK": 2.71, "r²SCAN": 2.21}, "0/−2": {"HSE06": 1.79, "HISS": 2.08, "TASK": 1.78, "r²SCAN": 1.46}, "−1/−2, which are never the lowest together in HSE06": {"HSE06": 0.96, "HISS": 1.31, "TASK": 0.84, "r²SCAN": 0.71}}, "passivated": "No deep level was found."}, "agreement_of_the_functionals": {"spread_of_the_binding_energy_at_mid-gap": "0.52 eV, or 5% of HSE06's binding energy", "all_give_the_reaction_with_the_elements_one_sign": true, "all_give_one_effect_on_the_gap": true}, "bare_at_mid-gap_in_HSE06": [{"charge": "0", "net_spin_moment_mu_B": 0, "atoms": [{"atom": "Si137", "bonds_angstrom": {"O166": 1.614, "O179": 1.63, "O205": 1.64, "Si112": 2.425}, "bond_angles_degrees": [104.2, 105.7, 107.0, 112.6, 112.8, 113.6], "iao_charge": 1.47, "iao_charge_in_the_clean_stack": 1.81}, {"atom": "Si112", "bonds_angstrom": {"Si119": 2.347, "Si137": 2.425, "Ge101": 2.43, "Si109": 2.436}, "bond_angles_degrees": [88.0, 101.8, 102.9, 108.0, 108.8, 144.1], "iao_charge": -0.17, "iao_charge_in_the_clean_stack": 0.53}], "distances_across_the_defect_angstrom": {"Si137–Si112": 2.43}, "new_bonds_angstrom": {"Si112–Si137": 2.43}, "largest_move_of_a_host_atom_angstrom": {"within 5 Å": 0.47, "beyond": 0.17}, "included_correction_for_periodic_images_eV": 0.0}], "passivated_in_HSE06": [{"charge": "0", "net_spin_moment_mu_B": 0, "atoms": [{"atom": "F232", "bonds_angstrom": {"Si112": 1.604}, "iao_charge": -0.53}, {"atom": "F233", "bonds_angstrom": {"Si137": 1.575}, "iao_charge": -0.53}, {"atom": "Si137", "bonds_angstrom": {"F233": 1.575, "O179": 1.607, "O166": 1.608, "O205": 1.609}, "bond_angles_degrees": [101.3, 106.4, 109.6, 111.6, 112.0, 116.0], "iao_charge": 1.86, "iao_charge_in_the_clean_stack": 1.81}, {"atom": "Si112", "bonds_angstrom": {"F232": 1.604, "Si109": 2.346, "Si119": 2.355, "Ge101": 2.425}, "bond_angles_degrees": [104.1, 108.5, 109.0, 109.0, 109.3, 116.7], "iao_charge": 0.59, "iao_charge_in_the_clean_stack": 0.53}], "distances_across_the_defect_angstrom": {"Si137–Si112": 4.02}, "new_bonds_angstrom": {"Si112–F232": 1.6, "Si137–F233": 1.58}, "largest_move_of_a_host_atom_angstrom": {"within 5 Å": 0.96, "beyond": 0.14}, "included_correction_for_periodic_images_eV": 0.0, "near_atoms_angstrom": {"O179": [-1.13, 0.37, -0.76], "Si137": [-0.44, 1.43, 0.23], "O166": [0.54, 0.81, 1.35], "F232": [0.95, -1.38, -0.38], "O205": [0.42, 2.53, -0.57], "Si112": [1.8, -1.27, -1.73], "F233": [-1.7, 2.08, 0.93], "Si120": [-2.38, 0.57, -1.86], "O177": [0.21, -3.05, 1.6], "Si119": [3.02, 0.75, -1.72], "O170": [-1.45, -3.23, -0.42], "O220": [-0.52, 0.97, 3.69], "Ge101": [0.3, -1.26, -3.63], "O229": [-2.98, 0.48, 2.63], "Si155": [-0.44, -4.06, 0.52], "O175": [-0.76, 3.93, 2.33], "O176": [-1.75, 4.43, -0.17], "Si109": [3.06, -3.25, -1.78], "O226": [-4.73, 2.39, -0.36], "Si142": [-1.72, 4.85, 1.39], "O171": [-3.18, 4.79, 2.09]}}], "higher_forms_with_the_passivant": {"charge 0": {"r²SCAN": [{"eV_higher": 0.6, "net_spin_moment_mu_B": 0, "new_bonds_angstrom": {"Si112–F233": 1.62, "Si137–F232": 1.6}}]}}, "run_times": ["r²SCAN relaxation in our DFT code, 39 runs (230 to 232 atoms): 51 to 853 s each on 16 vCPUs (AMD EPYC, AMD EPYC 9755, AMD EPYC 9R45, Intel Xeon, Intel Xeon 6975P-C).", "search of the defect's forms with the learned potential PET-MAD, 6 runs (230 to 232 atoms): 179 to 435 s each on 16 vCPUs (AMD EPYC, Intel Xeon).", "r²SCAN single point with a search for lower states in our DFT code, 8 runs (230 to 232 atoms): 155 to 488 s each on 16 vCPUs (AMD EPYC, Intel Xeon).", "r²SCAN rough single points on the proposed forms in our DFT code, 14 runs (230 to 232 atoms): 49 to 259 s each on 16 vCPUs (AMD EPYC, AMD EPYC 9755, Intel Xeon, Intel Xeon 6975P-C).", "relaxations with a learned potential, and not DFT, 14 runs (230 to 232 atoms): 5 to 13 s each on one shared H100.", "HSE06 relaxation in our DFT code, 6 runs (230 to 232 atoms): 279 to 897 s each on 16 vCPUs (AMD EPYC, Intel Xeon, Intel Xeon 6975P-C).", "HSE06 single point with a search for lower states in our DFT code (231 atoms): 31 s on one H200.", "HSE06 single point with a search for lower states in our DFT code, 4 runs (230 to 232 atoms): 518 to 1,579 s each on 32 vCPUs (AMD EPYC, AMD EPYC 9755, Intel Xeon).", "HISS single point with a search for lower states in our DFT code, 3 runs (230 to 232 atoms): 47 to 64 s each on one H100.", "HISS single point with a search for lower states in our DFT code (231 atoms): 48 s on one H200.", "HISS single point with a search for lower states in our DFT code (230 atoms): 907 s on 32 vCPUs (Intel Xeon).", "TASK single point with a search for lower states in our DFT code, 4 runs (230 to 231 atoms): 124 to 332 s each on 16 vCPUs (AMD EPYC, AMD EPYC 9755).", "r²SCAN relaxation in our DFT code, 6 runs (232 atoms): 11 to 17 s each on one H100.", "r²SCAN single point with a search for lower states in our DFT code (232 atoms): 14 s on one H100.", "HSE06 relaxation in our DFT code (232 atoms): 16 s on one H100.", "HSE06 single point with a search for lower states in our DFT code (232 atoms): 36 s on one H100."]}